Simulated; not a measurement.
{"formula": "C16H17BrClNO2", "space_group": "P-1", "property": "band gap", "method": {"name": "HSE06, without phonons or spin–orbit coupling, but for the values that name the coupling", "program": "dft", "known_error": "In our tests on crystals of molecules or rare-gas atoms, HSE06's gap was 2 to 4.6 eV narrower than our G₀W₀'s and 3.8 narrower than one measured band gap, though 0.3 above one edge of absorption."}, "notes": ["Coordinates of k are in the reciprocal axes of the conventional cell."], "structure": {"cell": {"a": 6.313, "b": 11.227, "c": 11.265, "alpha": 78.43, "beta": 75.71, "gamma": 85.66}, "sites": [["C", "2i", -0.0111, 0.2411, 0.2032], ["C", "2i", 0.0589, 0.2052, 0.9213], ["C", "2i", 0.0664, 0.1286, 0.1948], ["C", "2i", 0.0755, 0.3487, 0.1049], ["C", "2i", 0.187, 0.3486, 0.502], ["C", "2i", 0.2378, 0.093, 0.0887], ["C", "2i", 0.2591, 0.1974, 0.9771], ["C", "2i", 0.2897, 0.315, 0.0211], ["C", "2i", 0.2751, 0.2535, 0.4408], ["C", "2i", 0.2943, 0.3866, 0.5811], ["C", "2i", 0.3788, 0.4003, 0.8964], ["C", "2i", 0.3987, 0.6296, 0.3109], ["C", "2i", 0.4203, 0.7643, 0.4626], ["C", "2i", 0.4651, 0.1984, 0.8707], ["C", "2i", 0.471, 0.1969, 0.4589], ["C", "2i", 0.4921, 0.3306, 0.5991], ["H", "2i", 0.0459, 0.6133, 0.9477], ["H", "2i", 0.0622, 0.1256, 0.879], ["H", "2i", 0.0949, 0.7919, 0.0088], ["H", "2i", 0.062, 0.2854, 0.8478], ["H", "2i", 0.0358, 0.3939, 0.4859], ["H", "2i", 0.1407, 0.7407, 0.7189], ["H", "2i", 0.1915, 0.0101, 0.0657], ["H", "2i", 0.1931, 0.2249, 0.3777], ["H", "2i", 0.2264, 0.4607, 0.6291], ["H", "2i", 0.2295, 0.6648, 0.3236], ["H", "2i", 0.2669, 0.8087, 0.4487], ["H", "2i", 0.3929, 0.0735, 0.1169], ["H", "2i", 0.3979, 0.5306, 0.3244], ["H", "2i", 0.3897, 0.8361, 0.0953], ["H", "2i", 0.4465, 0.1479, 0.8006], ["H", "2i", 0.4603, 0.8774, 0.5882], ["H", "2i", 0.5026, 0.3666, 0.1015], ["O", "2i", 0.365, 0.5118, 0.8735], ["O", "2i", 0.4601, 0.2905, 0.0848], ["N", "2i", 0.4846, 0.3277, 0.8172], ["Br", "2i", 0.0446, 1.0036, 0.6734], ["Cl", "2i", 0.113, 0.4708, 0.1814]], "relaxed_in": "r²SCAN+rVV10", "starting_structure": "a measured one from the Crystallography Open Database"}, "values": {"band_gap_eV": 5.27, "gap_type": "indirect", "valence_top_at": "zone-boundary point k = (0.5, 0.5, 0)", "conduction_bottom_at": "zone-boundary point k = (0.5, 0.5, 0.5)", "least_direct_gap_eV": 5.31, "least_direct_gap_at": "zone-boundary point k = (0.5, 0.5, 0)", "band_gap_with_spin_orbit_eV": 5.27}, "ground_state": {"method": "r²SCAN+rVV10", "program": "dft", "energy_above_hull_meV_per_atom": 220, "band_gap_eV": 4.29, "magnetic_order": "none"}, "notes_on_the_results": {"notes": ["At their nearest, the two edges' k-points lie 0.29 Å⁻¹ apart.", "Spin–orbit coupling doesn't change the gap in r²SCAN on this structure, and so is taken not to change HSE06's.", "The remaining notes are on the crystal's structure and ground state.", "Its volume ends 7% smaller than in the measured structure from which it began. The calculation leaves out thermal and zero-point expansion."]}, "run_times": {"this_property": ["HSE06 single point with band energies (76 atoms, 12 k-points, bands at 7 k-points): 57 s on 32 vCPUs (Intel Xeon).", "r²SCAN single point, 2 runs (76 atoms): 9 s (12 k-points) and 20 s (60 k-points) on 16 vCPUs (AMD EPYC).", "r²SCAN single point with band energies, 2 runs (76 atoms, 12 k-points): 26 s (bands at 87 k-points) and 28 s (bands at 59 k-points) on 16 vCPUs (AMD EPYC).", "r²SCAN+SOC single point with band energies (76 atoms, 12 k-points, with a search for the band edges over many further k-points): 30 s on 16 vCPUs (AMD EPYC).", "Together these used 61 vCPU-minutes.", "Of these, the runs added for a study of the band edges with spin–orbit coupling (methods run: r²SCAN, r²SCAN+SOC) used 30 vCPU-minutes.", "A calculation may also rest on runs that weren't added for it."]}}